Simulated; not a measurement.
{"formula": "PuCl2", "space_group": "P-3m1", "property": "relaxed structure and formation energy", "method": {"name": "r²SCAN+rVV10", "program": "dft", "known_error": "On compounds of Pa to Cm in our tests, with or without rVV10, it missed over 50 measured formation enthalpies by 0.07 to 0.08 eV per atom and 147 volumes by 2.2% on average."}, "notes": ["A learned potential took the relaxation's first steps, and DFT finished it. No distortion of lower symmetry was looked for, except any that an order of spins or orbitals brings, so the crystal may be unstable against one.", "The values with spin–orbit coupling rest on a further run, with no atom moved and the spins started along c. All the others leave it out. With Pa to Cm we haven't tested the coupling's effect on the formation energy against measurement, and it can differ much between functionals and between programs.", "The hull is built from a list of measured and predicted phases of these elements, in the same method. Most of those were relaxed by a learned potential and then loosely by DFT, which in a few left the potential's cell as it was.", "In our tests the cohesive energies of Th to Cm missed by up to 1 eV per atom.", "The density takes Pu's mass number as 244.", "A partly filled 5f shell has several states in r²SCAN, and a calculation can end in one that is up to 0.1 eV per atom above the lowest, with another gap and another ranking of the magnetic orders. In our tests, r²SCAN's volumes for metals with moments on plutonium ran from 6% too small to 10% too large. In our tests, r²SCAN put plutonium's dihalides, Pu₂Cl₅ and Pu₂Br₅ 50 to 150 meV per atom below mixtures of the metal and the trihalide. That is doubtful, since a study of the phase diagram of Pu and PuCl₃ found no lower chloride (Los Alamos report LADC-5728).", "The moments on plutonium are the spins alone, without the orbital moment, which opposes the spin and is usually as large or larger. The real moments on plutonium, and their order, may be quite different, and in many such metals they vanish. With five 5f electrons plutonium's real moment is about 1 μB at most, and with six it is zero, so a larger spin here doesn't mean a larger real moment.", "Plutonium has no stable isotope, so this crystal is radioactive.", "Without a U, r²SCAN+rVV10 can turn an insulating oxide or halide with moments into a metal.", "r²SCAN+rVV10 can give a metal moments that are too large, or that the real one lacks, and can choose the wrong order."], "caution": "Some of these results are doubtful; see the notes after them.", "values": {"formation_energy_eV_per_atom": -2.228, "energy_above_hull_meV_per_atom": 110, "cohesive_energy_eV_per_atom": 4.34, "band_gap_eV": 0.0, "states_at_fermi_level_per_eV_per_atom": 0.3, "unenhanced_sommerfeld_coefficient_mJ_per_K2_per_mol_of_atoms": 0.7, "density_g_per_cm3": 6.63, "volume_Å3_per_atom": 26.29, "magnetic_order": "ferromagnetic", "kind_of_order_is_decided_in_this_method": false, "net_moment_μB_per_formula_unit": 6.0, "formation_energy_with_spin_orbit_eV_per_atom": -2.176, "band_gap_with_spin_orbit_eV": 0.0, "states_at_fermi_level_with_spin_orbit_per_eV_per_atom": 0.16, "dimensions_of_bonding": 2, "is_polar": false, "nearest_neighbours_Å": {"Pu–Cl": 2.81}, "neighbours": {"Pu": "6 Cl at 2.81 Å [PuCl₆ octahedron, angles 84 to 96°]", "Cl": "3 Pu at 2.81 Å"}, "shortest_distances_of_other_pairs_Å": {"Pu–Pu": 3.75}, "lowest_mixture_of_other_formulas": [{"formula": "Pu2Cl5", "space_group": "C2/c", "share_of_atoms": 0.933, "formation_energy_eV_per_atom": -2.505, "structure_is_from": "OQMD"}, {"formula": "Pu", "share_of_atoms": 0.067}], "energy_above_that_mixture_meV_per_atom": 110}, "structure": {"cell": {"a": 3.749, "c": 6.481}, "sites": [["Pu", "1a", 0, 0, 0], ["Cl", "2d", "1/3", "2/3", 0.276]], "relaxed_in": "r²SCAN+rVV10", "before_relaxation": {"source": "a calculated one from the Alexandria database", "space_group": "P-3m1", "cell": {"a": 4.007, "c": 6.711}, "sites": [["Pu", "1a", 0, 0, 0], ["Cl", "2d", "1/3", "2/3", 0.2395]]}}, "notes_on_the_results": {"notes": ["The states at the Fermi level are averaged over about 0.1 eV. Its bands overlap so little that this average may be what gives it most of them, so they and the Sommerfeld coefficient are only rough.", "Through its 6 Cl, Pu shares edges with 6 Pu.", "The strongest bonds, judged by their lengths, form layers, and the shortest contact between those is Cl–Cl at 3.62 Å.", "The formation energy is relative to distorted δ-Pu (not its usual form, antiferromagnetic in r²SCAN+rVV10, unlike the real metal) and Cl₂ molecules.", "Another structure of this formula, one from the Materials Project in space group P4_2/mnm, lies 11 meV per atom below the crystal. That structure has a formation energy of −2.238 eV per atom and 30.2 Å³ per atom, and is listed with 6 atoms in its primitive cell. On its own mesh of k-points, that structure's gap is 0.6 eV in r²SCAN+rVV10 (a full calculation may find another magnetic order, and a gap that differs by about 1 eV).", "The magnetic order is undecided, since the lowest states are too close to rank with confidence.", "It has no gap, as the valence and conduction bands overlap, by at least 0.19 eV. DFT can miss strong correlation in the 5f bands of plutonium, so the real states at the Fermi level may be quite different.", "With spin–orbit coupling it has no gap, as the valence and conduction bands, of both spins together, overlap by at least 0.13 eV. Without it there is none, as they overlap by at least 0.19 eV. The two overlaps come from different k-points, so a change in them needn't all be the coupling's."]}, "run_times": {"relaxation_and_ground_state": ["The learned potential PET-OMat, first guess at the structure, which DFT may not use (3 atoms): 10 s on 4 vCPUs (Intel Xeon).", "r²SCAN+rVV10 single point, 11 runs (spin-polarised): from 15 s (3 atoms, 196 k-points, light settings) to 4.2 min (6 atoms, 144 k-points, light settings) on 4 vCPUs (Intel Xeon), summing to 18 min.", "r²SCAN+rVV10 single point, 3 runs (12 atoms, 72 k-points, spin-polarised, light settings): 12 to 45 s each on 16 vCPUs, summing to 80 s.", "r²SCAN+rVV10 relaxation, 7 runs (spin-polarised): from 18 s (3 atoms, 576 k-points, 4 steps) to 4.6 min (12 atoms, 112 k-points, 18 steps) on 16 vCPUs, summing to 10 min.", "r²SCAN+rVV10 single point with band energies, 4 runs (3 atoms, 3,000 k-points, spin-polarised): from 20 s (bands at 296 k-points) to 35 s (bands at 48 k-points) on 16 vCPUs, summing to 1.8 min.", "r²SCAN+rVV10 single point with density of states (3 atoms, 2,025 k-points, spin-polarised): 12 s on 16 vCPUs (AMD EPYC).", "r²SCAN+rVV10+SOC single point with density of states (3 atoms, 2,025 k-points): 45 s on 16 vCPUs (AMD EPYC).", "r²SCAN+rVV10+SOC single point with band energies (3 atoms, 2,025 k-points, bands at 17 k-points): 43 s on 16 vCPUs (AMD EPYC).", "Together these used 5.2 vCPU-hours."]}}